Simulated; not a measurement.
{"formula": "Pd2PtSe6", "space_group": "C2/m", "property": "one free layer's structure and bands, and the energy to peel it off the crystal", "method": {"name": "r²SCAN+rVV10, with HSE06 for the gap that is marked so", "program": "dft", "known_error": "In our tests its exfoliation energies lay within the wide scatter of measurements for three crystals and 35% under the one measurement for a fourth, the gaps of 11 monolayers were on average a fifth narrower than tunnelling spectra give on a substrate (which itself narrows them), and the ionisation energies of three dichalcogenides were within 0.15 eV of the usual values on a substrate, so that with the narrow gaps their affinities came out 0.4 to 0.6 eV too large, while wide-gap BN's ionisation energy was 1.5 eV too small. Those tests were all without HSE06."}, "notes": ["Here k is in the reciprocal vectors of the layer's cell.", "The layer's other figures leave out spin–orbit coupling.", "The shortest contact between the crystal's layers is Se–Se.", "The layer was relaxed with about 14 Å of vacuum between its images, keeping its symmetry, and wasn't tested for distortions or unstable vibrations. Its cell is converged to about 0.3% by its stress, with any steps made between relaxations in fixed cells.", "The space group and the ground state are the bulk crystal's, as are the sizes of the errors in the later notes, though their warnings about the method hold for the layer too."], "caution": "Some of these results are doubtful; see the notes after them.", "structure": {"free_layer": {"layer_group_in_its_standard_setting": "c2/m11", "cell": {"a": 3.671, "b": 9.711, "gamma": 100.9}, "columns": ["element", "x", "y", "height_Å"], "atoms": [["Pd", 0.6667, 0.3333, -0.002], ["Pd", 0.3333, 0.6667, 0.002], ["Pt", 0.0, 0.0, 0.0], ["Se", 0.1109, 0.2219, -1.334], ["Se", 0.4446, 0.8892, -1.333], ["Se", 0.7778, 0.5557, -1.328], ["Se", 0.2222, 0.4443, 1.328], ["Se", 0.5554, 0.1108, 1.333], ["Se", 0.8891, 0.7781, 1.334]], "relaxed_in": "r²SCAN+rVV10"}, "bulk_crystal": {"cell": {"a": 11.607, "b": 3.682, "c": 10.236, "beta": 113.29}, "sites": [["Pd", "4i", 0.333, 0, 0.6666], ["Pt", "2a", 0, 0, 0], ["Se", "4i", 0.0076, 0, 0.2479], ["Se", "4i", 0.3258, 0, 0.4188], ["Se", "4i", 0.3411, 0, 0.9155]], "relaxed_in": "r²SCAN+rVV10", "starting_structure": "a calculated one from the Alexandria database"}}, "values": {"exfoliation_energy_meV_per_Å2": 20.7, "exfoliation_energy_meV_per_atom": 81, "exfoliation_energy_from_a_better_stacking_meV_per_Å2": 26.3, "layer_band_gap_eV": 0.98, "layer_gap_is_direct": null, "layer_least_direct_gap_eV": 1.0, "layer_least_direct_gap_at": "a point near k = (0, 0.3)", "layer_band_gap_hse06_eV": 1.28, "layer_band_gap_with_spin_orbit_eV": 0.8, "layer_ionisation_energy_eV": 5.78, "layer_electron_affinity_eV": 4.8, "layer_magnetic_order": "none", "layer_thickness_between_outermost_nuclei_Å": 2.67, "layer_strain_when_freed_percent": -0.3, "layer_spacing_in_the_crystal_Å": 5.7, "shortest_contact_between_layers_Å": 3.71}, "ground_state": {"method": "r²SCAN+rVV10", "program": "dft", "energy_above_hull_meV_per_atom": 30, "magnetic_order": "none"}, "notes_on_the_results": {"notes": ["By an estimate from runs of rigid layers, the crystal would gain 5.7 meV/Å² by sliding its layers to another stacking.", "The layer's gap comes out indirect, with its valence top at Γ and its conduction bottom at a point near k = (0.23, 0.23), but by under 0.1 eV, too little for the method to settle.", "In HSE06, by the DFT code, at the same positions and without spin–orbit coupling, the layer's gap is 1.28 eV, direct or nearly so. The crystal's gap in HSE06 is 0.14 eV.", "In the DFT code's r²SCAN+rVV10, the layer's gap is 0.80 eV with spin–orbit coupling and 0.98 eV without.", "The remaining notes are on the crystal's structure and ground state.", "The ground state's bands, in r²SCAN+rVV10, touch or overlap only slightly, and that functional can close a real gap.", "Spin–orbit coupling takes the ground state's density of states at the Fermi level from 0.11 to 0.15 per eV per atom."]}, "run_times": {"this_property": ["r²SCAN+rVV10 single point, 9 runs (9 atoms): from 40 s (90 k-points, cell with vacuum) to 81 s (1,080 k-points) on 16 vCPUs (Intel Xeon), summing to 8.4 min.", "r²SCAN+rVV10 single point, 2 runs (9 atoms): 12 s (20 k-points) and 22 s (36 k-points, cell with vacuum) on 4 vCPUs (Intel Xeon).", "r²SCAN+rVV10 relaxation in a fixed cell, 4 runs (9 atoms, 90 k-points, cell with vacuum, 4 steps): 20 to 31 s each on 16 vCPUs (Intel Xeon), summing to 94 s.", "r²SCAN+rVV10 single point with band energies, 6 runs (9 atoms, 36 k-points, cell with vacuum): from 13 s (bands at 26 k-points) to 29 s (bands at 99 k-points) on 16 vCPUs (Intel Xeon), summing to 2.1 min.", "r²SCAN+rVV10 single point with band energies, 2 runs (9 atoms, 36 k-points, bands at 7 k-points, cell with vacuum): 21 to 24 s each on 4 vCPUs (Intel Xeon).", "HSE06 single point with band energies (9 atoms, 20 k-points, bands at 6 k-points): 46 s on 32 vCPUs (Intel Xeon).", "HSE06 single point with band energies, 3 runs (9 atoms, 108 k-points): from 39 s (bands at 10 k-points) to 42 s (bands at 11 k-points) on 16 vCPUs, summing to 2.0 min.", "HSE06 single point (9 atoms, 20 k-points): 30 s on 32 vCPUs (Intel Xeon).", "HSE06 single point (9 atoms, 108 k-points): 26 s on 16 vCPUs (AMD EPYC).", "r²SCAN+rVV10+SOC single point with band energies, 2 runs (9 atoms, 20 k-points): 21 s (bands at 15 k-points) and 33 s (with a search for the band edges over many further k-points) on 16 vCPUs (Intel Xeon).", "Together these used 4.9 vCPU-hours."]}}